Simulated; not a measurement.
{"what": "Modifying a surface, as before an etch: added O, on bare RuAl(110)", "coverage": "8 O atoms in the cell, which is 8.0 per nm², or 1 for each (1×1) cell of the unreconstructed face", "series": "The coverage changes, through 1, 4, 8, 12, 16 and 24 in the cell.", "method": "Plane-wave PAW DFT in our DFT code, with a smooth cutoff centred on 570 eV, a Γ-centred 3×3 mesh, a dipole correction, and Gaussian smearing of 0.2 eV, extrapolated to zero. Slabs and gases were relaxed in r²SCAN+rVV10. RPBE and rev-vdW-DF2 are single points on the r²SCAN+rVV10 structures and lattice, and of those only rev-vdW-DF2 has dispersion. The cell keeps the untreated lattice, so a modified layer can be strained. Energies have no zero-point, thermal or spin–orbit terms, and none is a barrier. Each slab's energy had a search for lower electronic states, spin-polarised ones included. Each gas is the lowest of a few shapes, in each functional's own lowest spin, which needn't be the measured ground state.", "starting_surface": "Al₃₂Ru₃₂, over 100.2 Å². The slab was cut from the bulk crystal, with 4 atomic layers. The lowest 2 are held at the bulk's places. In r²SCAN+rVV10 this slab is slightly lower with weak magnetic moments, which may be an artefact of the functional.", "search": "Basin hopping with short anneals, on the learned potentials PET-MAD-XS and PET-MAD-S (1.6), which have no spin, tried 12,776 structures, with the added atoms on the surface, in its bonds and beneath it. From the lowest, 200 more were tried on another learned potential. The lowest structures at a lower coverage (repeated at other sites), at a neighbouring coverage (after a further search) and with other added elements were also tried here, first on a learned potential. The surface's own atoms could move, but none was added or lost. A structure didn't count if a molecule had come off, if two like added atoms had bonded, if one lay among the held atoms, or if it stood over 6 Å above the starting top. DFT calculated 21 of them and relaxed 5, with PET-MAD-S choosing the optimiser's steps. The lowest in this cell needn't be the real surface's form, nor one that it can reach.", "known_errors": "This kind's check against measurements passed for structures, and missed for energies and levels. In r²SCAN+rVV10, 25 bond lengths of adatoms on metals, Si and Ge were off by a mean 1.3% (0.03 Å), and the commonest site was right in all 30 layers, though for I on Ni(100) the lowest structure was a rebuilt one, and not the measured overlayer. It overbound H, O, Cl and I on metals by a mean 12% of the bond to the free atom (0.41 eV in 14 cases, against a mark of 8%), and by 28% in the four with a halogen. On those 14, rev-vdW-DF2 erred by 12% and RPBE by 5%. They take the lowest calculated coverage, which can be below the measured one. In r²SCAN+rVV10, eight changes of a work function, ionisation energy or electron affinity were off by a mean 38% (0.51 eV, against a mark of 25%), and 11 of 12 measured signs were right. The largest error was 87% (2.6 eV), for O on diamond, where the search found a rebuilt layer that the real surface needn't have. Against nine measured enthalpies of reactions among main-group gases, the bare electronic energies were off by a mean 2% (0.16 eV) in r²SCAN+rVV10, 8% in RPBE, 5% in rev-vdW-DF2 and 2% in HSE06. Against four of tungsten's fluorides, which also lack spin–orbit coupling, r²SCAN+rVV10 overbound by a mean 7% (0.9 eV). Removal energies haven't been checked against measurements, and aren't etch rates. They can jump by several eV between coverages, with how well the hole heals. Of about 1,600 whose remaining atoms another calculation also reached, a fifth were over 10% lower with the rest in its lowest known form. RPBE's removal energies can be far below the others'. In one test each on Si, TiN and HfO₂, relaxing the slabs in RPBE at its own volume raised them by 1, 5 and 19% (up to 0.65 eV), which closed under a fifth of that difference. A second search, twice as hard and from another seed, ended over 0.05 eV a cell above or below the first in 3 of 78 plain overlayers, and in 33 of 76 rebuilt layers. Those 33 differed by a median 3% of the mean reaction energy (0.04 eV), and four by over 10%. On the same structures and one k-point, VASP differed from our DFT code by a mean 0.7% in both 173 reaction energies (0.01 eV) and 100 removal energies (0.03 eV). Lower structures can still have been missed. A rebuilt layer's shift of levels depends on the structure that its search ended in, which all the methods share. In 76 such layers a second search moved it by a mean 22% (0.24 eV) in r²SCAN+rVV10, and by up to 2 eV, with a change of sign. It moved 78 plain overlayers' shifts by a mean 4%, and seven of those by 0.05 to 0.5 eV.", "doubts": ["Some of these results are doubtful; see the notes after them."], "lowest_structure_in_r²SCAN+rVV10": "Back bonds broken in the cell: 28. Added atoms that lie beneath a neighbour: 2. Atoms other than H, N, O, S and halogens that lie over 1.2 Å from the starting places that they best match: 4 Al (up to 3.0 Å; 2 lifted by over 1.5 Å, and at most 1.6) and 4 Ru (up to 2.4 Å). With so many moved, another matching of the atoms could give far fewer broken and new bonds. New bonds among the surface's own atoms: 15 Ru–Ru.", "reaction_energies_eV (negative is downhill)": [{"reaction": "1/2 O₂(g) → O(surface)", "mean_from_the_starting_surface": {"r²SCAN+rVV10": -3.75, "RPBE": -3.13, "rev-vdW-DF2": -3.67}, "methods_on_its_sign": "they agree", "mean_from_4_to_8_in_the_cell": {"r²SCAN+rVV10": -3.72, "RPBE": -3.09, "rev-vdW-DF2": -3.58}}, {"reaction": "O(g) → O(surface)", "mean_from_the_starting_surface": {"r²SCAN+rVV10": -6.59, "RPBE": -6.02, "rev-vdW-DF2": -6.75}, "methods_on_its_sign": "they agree"}, {"reaction": "H₂O(g) → O(surface) + H₂(g)", "mean_from_the_starting_surface": {"r²SCAN+rVV10": -1.27, "RPBE": -0.77, "rev-vdW-DF2": -1.24}, "methods_on_its_sign": "they agree"}], "taking_off_an_atom": {"about": "The energy to take one atom of the surface into the gas, alone or with ligands from within 5 Å. PET-MAD-S ranked up to 12 unlike atoms that have enough within that reach, mostly with only their own and the nearest others, and DFT relaxed what the easiest of those left behind. That had no further search, so each value is an upper bound on its reaction's energy in this cell. A lone atom was taken from a modified site. Bonds and moves are net changes, since a like atom can drop into the hole. Only these products were tried.", "from_this_surface": [{"leaves_as": "Ru(g)", "its_unpaired_electrons_in_r²SCAN+rVV10": 4, "energy_eV": {"r²SCAN+rVV10": 7.45, "RPBE": 6.71, "rev-vdW-DF2": 7.92}, "methods_on_the_sign": "they agree", "bonds_cut": {"Al–Ru": 3, "Ru–Ru": 4, "Ru–O": 1}, "atoms_tried": 2, "largest_move_of_the_rest_Å": 0.32, "doubts": ["Some of these results are doubtful; see the notes after them."], "notes_on_the_results": {"doubts": ["It's magnetic in r²SCAN+rVV10 (4.6 μB over all atoms) but hardly or not at all in RPBE, so that may be r²SCAN's known excess of magnetism."]}}, {"leaves_as": "RuO₄(g)", "its_unpaired_electrons_in_r²SCAN+rVV10": 0, "energy_eV": {"r²SCAN+rVV10": 14.71, "RPBE": 11.51, "rev-vdW-DF2": 13.52}, "methods_on_the_sign": "they agree", "bonds_cut": {"Ru–Ru": 4, "Al–Ru": 3, "Al–O": 9, "Ru–O": 2}, "net_bonds_gained_by_the_rest": {"Al–Ru": 5, "Al–Al": 2}, "its_ligands": "It had none of its 4 ligands, and took 4 from other atoms.", "atoms_tried": 5, "largest_move_of_the_rest_Å": 2.7, "doubts": ["Some of these results are doubtful; see the notes after them."], "with_the_rest_in_its_lowest_known_form": {"about": "Another calculation reached a lower structure of the remaining atoms, by taking Ru off the surface with added O (4 in the cell), in another structure of that surface. Getting there from this one may take several hops, which weren't calculated.", "energy_eV": {"r²SCAN+rVV10": 14.4, "RPBE": 11.39, "rev-vdW-DF2": 13.58}, "doubts": ["Some of these results are doubtful; see the notes after them."], "notes_on_the_results": {"doubts": ["It's magnetic in r²SCAN+rVV10 (3.4 μB over all atoms) but hardly or not at all in RPBE, so that may be r²SCAN's known excess of magnetism."]}}, "notes_on_the_results": {"doubts": ["It's magnetic in r²SCAN+rVV10 (4.1 μB over all atoms) but hardly or not at all in RPBE, so that may be r²SCAN's known excess of magnetism."]}}, {"leaves_as": "AlO(g)", "its_unpaired_electrons_in_r²SCAN+rVV10": 1, "energy_eV": {"r²SCAN+rVV10": 8.23, "RPBE": 6.83, "rev-vdW-DF2": 7.51}, "methods_on_the_sign": "they agree", "bonds_cut": {"Al–Ru": 2, "Al–O": 3, "Al–Al": 1}, "net_bonds_gained_by_the_rest": {"Ru–O": 1}, "its_ligands": "It had 1 of its 1 ligand already.", "atoms_tried": 5, "largest_move_of_the_rest_Å": 0.85, "doubts": ["Some of these results are doubtful; see the notes after them."], "notes_on_the_results": {"doubts": ["It's magnetic in r²SCAN+rVV10 (4.5 μB over all atoms) but hardly or not at all in RPBE, so that may be r²SCAN's known excess of magnetism."]}}], "from_the_starting_surface": [{"leaves_as": "Ru(g)", "its_unpaired_electrons_in_r²SCAN+rVV10": 4, "energy_eV": {"r²SCAN+rVV10": 7.37, "RPBE": 6.73, "rev-vdW-DF2": 7.73}, "methods_on_the_sign": "they agree", "bonds_cut": {"Al–Ru": 6}, "atoms_tried": 1, "largest_move_of_the_rest_Å": 0.07, "doubts": ["Some of these results are doubtful; see the notes after them."], "notes_on_the_results": {"doubts": ["It's magnetic in r²SCAN+rVV10 (4.3 μB over all atoms) but hardly or not at all in RPBE, so that may be r²SCAN's known excess of magnetism."]}}]}, "the_modified_layer": {"about": "All in r²SCAN+rVV10, as means over each group. For the surface's own atoms, two numbers are the values before and after the modification. Bonds are judged by distance. A back bond joins two of the starting surface's atoms, other than H and terminal groups, and counts as broken once it's 25% longer or another atom has gone into it. ICOHP (more negative for a stronger covalent bond, and not a bond energy) and the bond order ICOBI come from our DFT code's own, still provisional projection, and compare only between bonds of the same elements. Bader's charges are left out where their basins are in doubt. Löwdin's depend on the projection, and show only trends.", "added_atoms": [{"atoms": "3 O, bonded to 2 Al and 1 Ru", "height_over_those_Å": 0.93, "Bader_charge_e": -1.57, "Löwdin_charge_e": -0.79, "O–Al": {"length_Å": 1.73, "ICOHP_eV": -6.76, "ICOBI": 0.65}, "O–Ru": {"length_Å": 2.171, "range_Å": [2.14, 2.24], "ICOHP_eV": -1.92, "ICOBI": 0.3}}, {"atoms": "2 O, bonded to 3 Al", "height_over_those_Å": 0.47, "Bader_charge_e": -1.76, "Löwdin_charge_e": -0.82, "O–Al": {"length_Å": 1.846, "range_Å": [1.75, 1.9], "ICOHP_eV": -5.2, "ICOBI": 0.52}}, {"atoms": "2 O, bonded to 3 Al, with at least one of those over 0.6 Å above it", "height_over_those_Å": 0.34, "Bader_charge_e": -1.75, "Löwdin_charge_e": -0.82, "O–Al": {"length_Å": 1.846, "range_Å": [1.8, 1.87], "ICOHP_eV": -5.21, "ICOBI": 0.51}}, {"atoms": "1 O, bonded to 2 Al", "height_over_those_Å": 1.11, "Bader_charge_e": -1.66, "Löwdin_charge_e": -0.84, "O–Al": {"length_Å": 1.713, "ICOHP_eV": -6.88, "ICOBI": 0.73}}], "lowest_and_highest_added_atom_over_the_starting_top_Å": [0.97, 2.72], "mean_distance_to_the_nearest_like_added_atom_Å": {"O": 2.88}, "the_surface's_atoms": [{"atoms": "4 Al, bonded to 2 O of the added atoms", "rise_Å": 0.16, "Bader_charge_e": [1.72, 2.1], "change_of_Löwdin_charge_e": 0.63, "back_bonds_an_atom": {"before": 6.0, "kept": 4.0, "broken": 2.0}, "kept_back_bonds": {"to": "Ru", "length_Å": [2.571, 2.666], "ICOHP_eV": [-1.8, -1.66], "ICOBI": [0.322, 0.289]}}, {"atoms": "2 Al, bonded to 3 O of the added atoms", "rise_Å": 1.42, "Bader_charge_e": [1.72, 2.48], "change_of_Löwdin_charge_e": 1.17, "back_bonds_an_atom": {"before": 6.0, "kept": 2.0, "broken": 4.0}, "kept_back_bonds": {"to": "Ru", "length_Å": [2.578, 2.637], "ICOHP_eV": [-2.08, -1.42], "ICOBI": [0.394, 0.221]}}, {"atoms": "2 lifted Al, bonded to 3 O of the added atoms", "rise_Å": 1.63, "Bader_charge_e": [1.72, 2.46], "change_of_Löwdin_charge_e": 1.12, "back_bonds_an_atom": {"before": 6.0, "kept": 2.0, "broken": 4.0, "new": {"Al": 1.0}}, "kept_back_bonds": {"to": "Ru", "length_Å": [2.578, 2.759], "ICOHP_eV": [-2.08, -1.43], "ICOBI": [0.394, 0.242]}}, {"atoms": "3 Ru, bonded to 1 O of the added atoms", "rise_Å": 0.03, "Bader_charge_e": [-1.83, -0.31], "change_of_Löwdin_charge_e": 0.12, "size_of_the_Hirshfeld_moment_μB": [0.3, 0.38], "back_bonds_an_atom": {"before": 6.0, "kept": 3.0, "broken": 3.0, "new": {"Ru": 4.0}}, "kept_back_bonds": {"to": "Al", "length_Å": [2.577, 2.74], "ICOHP_eV": [-1.95, -1.33], "ICOBI": [0.367, 0.225]}}], "broken_back_bonds_in_the_cell": 28, "the_cell's_net_and_summed_absolute_moments_μB": {"before": [0.01, 6.2], "after": [-2.33, 5.0]}}, "levels_eV": {"work_function_before_and_after": {"r²SCAN+rVV10": [4.83, 4.97], "RPBE": [4.58, 4.74], "rev-vdW-DF2": [4.93, 5.13]}, "its_change": {"r²SCAN+rVV10": 0.14, "RPBE": 0.16, "rev-vdW-DF2": 0.2}}, "other_structures": {"others_that_r²SCAN+rVV10_relaxed_to_within_0.01_to_0.2_eV_a_cell": 2, "some_with_other_sites_or_bonds (which needn't be the next lowest)": [{"r²SCAN+rVV10_energy_above_this_one_eV_a_cell": 0.79, "added_atoms": "8 O bonded to 3 Al. Broken bonds of the surface's own: 52. New ones: 30."}]}, "structure": {"about": "Relaxed in r²SCAN+rVV10, in Cartesian Å, and without its 32 deepest atoms.", "cell": [[11.907, 0.0, 0.0], [-5.954, 8.42, 0.0], [0.0, 0.0, 26.0]], "added": ["O 4.47 0.24 11.02", "O 10.42 0.77 10.29", "O 7.38 0.76 10.18", "O 1.55 0.76 10.18", "O 5.95 6.86 9.33", "O 2.98 6.86 9.33", "O 0.00 6.90 9.26", "O -2.98 6.90 9.26"], "others": ["Al 5.77 0.16 9.91", "Al 3.16 0.16 9.91", "Al 8.92 0.16 9.70", "Al 0.01 0.16 9.70", "Al 4.47 6.10 8.45", "Al -1.49 6.13 8.44", "Al 7.45 6.13 8.44", "Al 1.48 6.13 8.44", "Ru 1.53 1.84 8.33", "Ru 7.40 1.84 8.33", "Ru 10.42 1.80 8.31", "Ru 4.46 1.82 8.25", "Ru 2.98 3.90 8.19", "Ru 5.95 3.90 8.19", "Ru 8.93 3.90 8.19", "Ru 0.00 3.90 8.19", "Ru 2.98 6.32 6.27", "Ru 5.95 6.32 6.27", "Ru 0.00 6.30 6.25", "Ru -2.98 6.30 6.25", "Ru 0.01 2.10 6.23", "Ru 8.92 2.10 6.23", "Ru 2.96 2.09 6.21", "Ru 5.97 2.09 6.21", "Al 4.47 8.42 6.20", "Al -1.49 8.40 6.18", "Al 1.49 8.41 6.18", "Al -4.47 8.41 6.18", "Al -1.49 4.23 6.16", "Al 7.44 4.24 6.16", "Al 1.49 4.24 6.16", "Al 4.47 4.24 6.16"]}, "notes_on_the_results": {"doubts": ["It's magnetic in r²SCAN+rVV10 (5.0 μB over all atoms) but hardly or not at all in RPBE, so that may be r²SCAN's known excess of magnetism.", "Of the starting surface: It's magnetic in r²SCAN+rVV10 (6.2 μB over all atoms) but hardly or not at all in RPBE, so that may be r²SCAN's known excess of magnetism."]}, "run_times": ["r²SCAN+rVV10 relaxation of the starting surface in our DFT code, with other functionals' single points (64 atoms): 1,956 s on 16 vCPUs (AMD EPYC).", "r²SCAN+rVV10 relaxations of a gas in our DFT code, with other functionals' single points, 7 runs (1 to 5 atoms): 29 to 938 s each on 8 vCPUs (AMD EPYC).", "relaxations with the treatment undone, on the learned potential PET-MAD-S (1.6): 15 s on 32 vCPUs (AMD EPYC 9755).", "r²SCAN+rVV10 relaxations of the surfaces that products leave behind, in our DFT code, with other functionals' single points, 2 runs (63 to 67 atoms): 566 to 6,452 s each on 32 vCPUs (AMD EPYC, Intel Xeon).", "basin hopping on the learned potentials PET-MAD-XS and PET-MAD-S (1.6), 6 runs (72 atoms): 917 to 1,895 s each on 16 vCPUs (AMD EPYC, Intel Xeon).", "random changes to structures, with no calculation: 6 s on 4 vCPUs (AMD EPYC).", "relaxations with a learned potential, and not DFT, 4 runs (72 atoms): 1 to 17 s each on one shared H100.", "r²SCAN+rVV10 relaxations of a coverage's candidates in our DFT code, with other functionals' single points, 2 runs (72 atoms): 1,851 to 6,540 s each on 32 vCPUs (Intel Xeon, Intel Xeon 6975P-C)."]}